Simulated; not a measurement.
{"formula": "YPd9Au2", "space_group": "P4/mmm", "property": "Mössbauer parameters", "of": {"nucleus": "197Au"}, "method": {"name": "r²SCAN", "program": "dft", "known_error": "Those of linear gold(I) were 11 to 38% too small, and those of square-planar gold(III) up to 1.9 mm/s off, most of all where the measured one is near zero."}, "notes": ["Spin–orbit coupling is left out, which can move the gradients at and beside Au. In our tests it moved some heavy elements' by next to nothing, and Bi's in Bi₂Se₃ by over half."], "caution": "Some of these results are doubtful; see the notes after them.", "structure": {"cell": {"a": 4.01, "c": 12.007}, "sites": [["Y", "1a", 0, 0, 0], ["Pd", "1c", 0.5, 0.5, 0], ["Pd", "2e", 0, 0.5, 0.5], ["Pd", "2h", 0.5, 0.5, 0.3359], ["Pd", "4i", 0, 0.5, 0.1732], ["Au", "2g", 0, 0, 0.3386]], "relaxed_in": "r²SCAN", "starting_structure": "a calculated one from the Alexandria database"}, "values": {"sites": {"Au": {"isomer_shift_mm_per_s": null, "quadrupole_splitting_mm_per_s": -0.01}}}, "ground_state": {"method": "r²SCAN", "program": "dft", "energy_above_hull_meV_per_atom": 18, "magnetic_order": "none"}, "notes_on_the_results": {"notes": ["The parameters are for atoms at rest. Velocities are for the γ ray of 77.3 keV. The splitting has the sign of eQVzz, for the ground level's tabulated quadrupole moment Q of +547 mb (Stone, IAEA, INDC(NDS)-0833, 2021).", "At Au the isomer shift comes out as +1.01 mm/s.", "At Au, a coarser mesh of k-points changes the quadrupole splitting by 0.01 mm/s.", "So its gradient, in 10²¹ V/m², isn't given as a value: Vzz = −0.053 along c and η = 0.", "By Löwdin's projections in the DFT code, Au's d orbitals hold 9.71 electrons, and dxy + dx²−y² − (dxz + dyz)/2 − dz² is 0.00, with z along the axis of Vzz. These counts move charge from anions to cations, so they compare only between sites with like neighbours, and to about 0.03 electron. A positive imbalance makes Vzz more positive, but uneven p orbitals, which aren't counted, often outweigh it.", "The isomer shift is against a source in Pt, from the density at the nucleus by a straight line that is fitted to the measured shifts of 12 sites. It misses those by nearly a fifth of their range, so the shift isn't given as a value."]}, "run_times": {"this_property": ["r²SCAN single point with electric field gradients (12 atoms, 968 k-points): 81 s on 4 vCPUs (Intel Xeon).", "r²SCAN single point with electric field gradients on a coarser k-mesh as a check (12 atoms, 432 k-points): 53 s on 4 vCPUs (Intel Xeon).", "r²SCAN single point (12 atoms, 432 k-points): 35 s on 4 vCPUs (AMD EPYC).", "Together these used 11 vCPU-minutes."]}}